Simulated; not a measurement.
{"formula": "NdGaO3", "space_group": "Pnma", "property": "sound speeds, the Debye temperature, and rough estimates of the thermal conductivity", "method": {"name": "Christoffel's equation for sound, starting from the crystal as relaxed in optB88-vdW", "program": "VASP 6.6.1", "run_in": "optB88-vdW", "by_quantity": ["Debye temperature, longitudinal speed of sound, transverse speed of sound: optB88-vdW, from the elastic constants"], "in_general": "The elastic constants, from strained cells in the ground state's own method, give the speeds and the Debye temperature. Cahill's model gives the conductivity of a glass, and Slack's formula a rough one for the crystal, with no scattering calculated and the anharmonicity guessed from Poisson's ratio. In our test on 51 measured crystals, with r²SCAN's elastic constants, Slack's was typically off by a factor of 2.6, either way. The ground state's own program gives the stresses. Our own scripts fit the elastic constants to them, and apply the published formulas.", "caveats": ["Our PAW files hold the 4f electrons of Nd in the core, as those of a trivalent ion, so its 4f moments and levels are left out unless a method treats that shell by name."]}, "structure": {"cell": {"a": 5.59, "b": 7.777, "c": 5.461}, "sites": [["Nd", "4c", 0.0503, 0.25, 0.4879], ["Ga", "4a", 0, 0, 0], ["O", "4c", 0.4791, 0.25, 0.5852], ["O", "8d", 0.2074, 0.5454, 0.708]], "relaxed_in": "optB88-vdW", "starting_structure": "a measured one from the Crystallography Open Database"}, "values": {"longitudinal_sound_speed_of_a_polycrystal_in_km/s": 6.13, "shear_sound_speed_of_a_polycrystal_in_km/s": 3.29, "Debye_mean_of_the_sound_speeds_in_km/s": 3.66, "highest_sound_speed_in_any_direction_in_km/s": 6.42, "lowest_sound_speed_in_any_direction_in_km/s": 2.91, "acoustic_impedance_of_a_polycrystal_in_MRayl": 44.9, "Debye_temperature_from_the_elastic_constants_in_K": 477, "least_lattice_thermal_conductivity_at_300_K_by_Cahill's_model_in_W/(m_K)": 1.15, "lattice_thermal_conductivity_at_300_K_by_Slack's_formula_in_W/(m_K)": 5.9}, "notes_on_the_results": {"notes": ["Sound, from the elastic constants by VASP's optB88-vdW: in a polycrystal 6.13 km/s lengthwise and 3.29 in shear, from a bulk modulus of 169 GPa, a shear modulus of 79.4 GPa and a density of 7.33 g/cm³. Its acoustic impedance is 44.9 MRayl.", "The three waves' speeds in km/s are 5.51, 3.85 and 3.09 along a; 6.04, 3.85 and 3.58 along b; 6.29, 3.58 and 3.09 along c. Over all directions they range from 2.91 to 6.42.", "Debye temperature: 477 K, from a mean speed of 3.66 km/s, which is over the single crystal's directions and weights the slowest waves most.", "Cahill's model gives 1.15 W/(m K) at 300 K for the conductivity that its lattice would have as a glass, which is roughly the least that it could have.", "Slack's formula gives 5.9 W/(m K) at 300 K, for 20 atoms in the primitive cell and a Grüneisen parameter of 1.76, which is only guessed from Poisson's ratio, 0.30. No scattering of phonons was calculated."]}, "run_times": {"this_calculation": ["The learned potential PET-OMat, finite-difference Hessian to precondition DFT's relaxation, 7 runs (20 atoms): 9 to 13 s each on 4 vCPUs (Intel Xeon), summing to 72 s.", "VASP, optB88-vdW relaxation in a fixed cell for the elastic constants, 7 runs (20 atoms, 72 k-points): from 2.8 min (2 steps) to 4.6 min (3 steps) on 32 vCPUs, summing to 24 min.", "Together these used 13 vCPU-hours."]}}